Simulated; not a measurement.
{"formula": "AuAsTe", "space_group": "P-1", "property": "orbital make-up of the electronic states", "method": {"name": "r²SCAN+rVV10, with Löwdin's projections of the states", "program": "our DFT code", "known_error": "In our tests on 61 crystals, our DFT code and VASP agreed within 0.05 eV on a centre and 1 point on a share nine times in ten, but another choice of orbitals often changes a share by 10 to 60% of itself, and typically moves a centre by 0.1 eV, or by 0.3 for an early metal's d and 0.7 for a metal's p."}, "notes": ["Our DFT code projects the states on free atoms' orbitals, made orthogonal by Löwdin's method, and our own script averages over energy, so counts and shares are approximate.", "A shell's centre is the mean energy of the middle 80% of its filled states, over all its element's atoms, and its marks are the means around their 10% and 90% points. Its count includes its share of the bonds, so a formally empty shell has one too.", "Energies are from the Fermi level, and states are counted down to −12 eV, or −17 for As 4s, As 4p, Te 5s and Te 5p. A shell may have gaps between its marks, so its centre is a mean and needn't be a level. Weight in a distant band can pull a mark far out, and the centre too.", "Densities of states are of both spins, and are converged to about 5%, except beside narrow peaks and in dips. Those at the Fermi level are averaged over about 0.1 eV, so beside a steep edge they take in its tail.", "The rest of the states lies in shells that aren't named, such as most elements' outer s, or in no orbital, as between the atoms. Most metals' empty p shells aren't projected on, so their neighbours' counts and shares take in part of that weight.", "These states are calculated without spin–orbit coupling, which would split Au 5d and Te 5p."], "structure": {"cell": {"a": 4.057, "b": 6.185, "c": 6.547, "alpha": 104.95, "beta": 97.78, "gamma": 100.66}, "sites": [["Au", "2i", 0.0514, 0.2216, 0.4491], ["As", "2i", 0.5222, 0.9259, 0.7998], ["Te", "2i", 0.3632, 0.6552, 0.252]], "relaxed_in": "r²SCAN+rVV10", "starting_structure": "a calculated one from the Alexandria database"}, "values": {"filled_shells": {"Au 5d": {"electrons_per_atom": 9.5, "centre_eV": -4.9, "lower_mark_eV": -6.1, "upper_mark_eV": -3.1}, "As 4s": {"electrons_per_atom": 1.8, "centre_eV": -11.22, "lower_mark_eV": -13.7, "upper_mark_eV": -4.4}, "As 4p": {"electrons_per_atom": 3.4, "centre_eV": -3.92, "lower_mark_eV": -8.0, "upper_mark_eV": -1.2}, "Te 5s": {"electrons_per_atom": 1.9, "centre_eV": -11.75, "lower_mark_eV": -13.5, "upper_mark_eV": -6.6}, "Te 5p": {"electrons_per_atom": 4.2, "centre_eV": -3.49, "lower_mark_eV": -6.7, "upper_mark_eV": -1.0}}, "states_at_the_fermi_level_per_eV_per_atom": 0.33, "mean_states_per_eV_per_atom_in_ranges_from_the_fermi_level": {"−1.5 to 0 eV": 0.34, "−0.3 to 0 eV": 0.3, "0 to 0.3 eV": 0.34, "0 to 1.5 eV": 0.39}, "shares_at_the_fermi_level_percent": {"Te 5p": 42, "As 4p": 27, "Au 5d": 17, "As 4s": 6, "Te 5s": 1, "the rest": 6}, "states_at_the_fermi_level_per_eV_per_atom_of_its_element": {"Au 5d": 0.17, "As 4s": 0.057, "As 4p": 0.27, "Te 5s": 0.012, "Te 5p": 0.42}}, "ground_state": {"method": "r²SCAN+rVV10", "program": "our DFT code", "energy_above_hull_meV_per_atom": 70, "magnetic_order": "none"}, "notes_on_the_results": {"notes": ["Within 1.5 eV of the Fermi level the density of states, per eV and atom and averaged over about 0.1 eV, is highest (0.56) at +1.45 eV. Within 1.5 eV of the Fermi level it is lowest (0.23) at −0.50 eV."]}, "run_times": {"this_property": ["Our DFT code, r²SCAN+rVV10 single point with density of states (6 atoms, 324 k-points, 2,244-point k-mesh for the density of states): 38 s on 16 vCPUs (AMD EPYC)."]}}